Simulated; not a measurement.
{"formula": "YbSe", "space_group": "Fm-3m", "property": "relaxed structure and ground state", "method": {"name": "BEEF-vdW", "program": "VASP 6.6.1", "in_general": "The crystal is relaxed with density functional theory in VASP, a plane-wave PAW code, using BEEF-vdW, a nonlocal van der Waals functional that was trained on molecules, solids and surfaces, with spin. DFT starts from a learned potential's guess (PET-MAD or PET-OMat) where that lies near the starting structure, and from the starting structure too where the guess goes far. A few collinear magnetic orders are tried wherever a moment survives, and the relaxation keeps the starting symmetry unless such an order lowers it. All this is at 0 K, for perfectly ordered crystals, without zero-point energy, spin–orbit coupling or a Hubbard U. VASP gives the energies, forces and stresses, and our own optimiser moves the atoms and the cell, with the stress corrected for the finite cutoff."}, "notes": ["Yb's 4f electrons are in the valence. Functionals often place such levels poorly, and we haven't tested BEEF-vdW on them."], "values": {"volume_Å3_per_atom": 26.4, "density_g_per_cm3": 7.93, "formation_energy_eV_per_atom": -1.927, "band_gap_eV": 0.0, "magnetic_order": "none"}, "structure": {"cell": {"a": 5.955}, "sites": [["Yb", "4a", 0, 0, 0], ["Se", "4b", 0.5, 0.5, 0.5]], "relaxed_in": "BEEF-vdW", "starting_structure": "a measured one from the Crystallography Open Database", "before_relaxation": {"space_group": "Fm-3m", "cell": {"a": 5.867}, "sites": [["Yb", "4a", 0, 0, 0], ["Se", "4b", 0.5, 0.5, 0.5]]}}, "measured": ["Measured at an unlisted temperature: a = 5.867 Å (Wyckoff, Crystal Structures, volume 1, 1963; COD 9008774). The relaxed volume is 4.6% larger."], "notes_on_the_results": {"notes": ["Relaxed YbSe: space group Fm-3m, 2 atoms in the primitive cell, 26.40 Å³ per atom, 7.93 g/cm³", "Neighbours: Yb has 6 Se at 2.98 Å [YbSe₆ octahedron]. Se has 6 Yb at 2.98 Å.", "Formation energy: −1.927 eV per atom, from fcc Yb (space group Fm-3m) and trigonal Se (space group P3_121).", "Magnetism: no moments. No lower state came from starting with parallel spins.", "Band gap (BEEF-vdW): none, as the valence and conduction bands overlap, by at least 0.12 eV. The density of states at the Fermi level, averaged over about 0.1 eV, is 0.26 per eV per atom."]}, "run_times": {"this_calculation": ["VASP, BEEF-vdW single point, 3 runs (2 atoms, light settings): from 15 s (9×9×9 k-mesh) to 32 s (9×9×9 k-mesh, spin-polarised) on 16 vCPUs, summing to 72 s.", "The learned potential PET-OMat, finite-difference Hessian to precondition DFT's relaxation, 3 runs (2 atoms): 8 to 9 s each on 4 vCPUs (AMD EPYC), summing to 26 s.", "VASP, BEEF-vdW relaxation, 3 runs (2 atoms, 3 steps): from 40 s (6×6×6 k-mesh) to 68 s (13×13×13 k-mesh) on 16 vCPUs, summing to 2.7 min.", "VASP, BEEF-vdW single point with band energies (2 atoms, 1,024 k-points, bands at 319 k-points): 87 s on 16 vCPUs (AMD EPYC).", "Together these used 87 vCPU-minutes."]}}